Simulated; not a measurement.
{"formula": "Sc3ZnC", "space_group": "Pm-3m", "property": "orbital make-up of the electronic states", "method": {"name": "r²SCAN, with Löwdin's projections of the states", "program": "our DFT code", "known_error": "In our tests on 61 crystals, our DFT code and VASP agreed within 0.05 eV on a centre and 1 point on a share nine times in ten, but another choice of orbitals often changes a share by 10 to 60% of itself, and typically moves a centre by 0.1 eV, or by 0.3 for an early metal's d and 0.7 for a metal's p."}, "notes": ["Our DFT code projects the states on free atoms' orbitals, made orthogonal by Löwdin's method, and our own script averages over energy, so counts and shares are approximate.", "A shell's centre is the mean energy of the middle 80% of its filled states, over all its element's atoms, and its marks are the means around their 10% and 90% points. Its count includes its share of the bonds, so a formally empty shell has one too.", "In our tests against measurement (in arXiv:1505.05245 and arXiv:2007.11150), r²SCAN put the d states of Zn and Cd 1.6 to 3.2 eV too high.", "Energies are from the Fermi level, and states are counted down to −17 eV. A shell may have gaps between its marks, so its centre is a mean and needn't be a level. Weight in a distant band can pull a mark far out, and the centre too.", "Densities of states are of both spins, and are converged to about 5%, except beside narrow peaks and in dips. Those at the Fermi level are averaged over about 0.1 eV, so beside a steep edge they take in its tail.", "The rest of the states lies in shells that aren't named, such as most elements' outer s, or in no orbital, as between the atoms. Most metals' empty p shells aren't projected on, so their neighbours' counts and shares take in part of that weight.", "The d shell of Sc is wide enough to take in part of the neighbours' states, so its weight in the filled states and at the Fermi level can be too high."], "caution": "The crystal's structure or ground state is in some doubt; see the notes after the results.", "structure": {"cell": {"a": 4.493}, "sites": [["Sc", "3c", 0, 0.5, 0.5], ["Zn", "1a", 0, 0, 0], ["C", "1b", 0.5, 0.5, 0.5]], "relaxed_in": "r²SCAN", "starting_structure": "a calculated one from the Open Quantum Materials Database"}, "values": {"filled_shells": {"Sc 3d": {"electrons_per_atom": 1.8, "centre_eV": -1.57, "lower_mark_eV": null, "upper_mark_eV": -0.2}, "Zn 3d": {"electrons_per_atom": 9.9, "centre_eV": -6.54, "lower_mark_eV": -6.6, "upper_mark_eV": -6.5}, "C 2p": {"electrons_per_atom": 3.6, "centre_eV": -2.37, "lower_mark_eV": -3.7, "upper_mark_eV": -1.3}}, "states_at_the_fermi_level_per_eV_per_atom": 0.59, "mean_states_per_eV_per_atom_in_ranges_from_the_fermi_level": {"−1.5 to 0 eV": 0.72, "−0.3 to 0 eV": 0.83, "0 to 0.3 eV": 0.64, "0 to 1.5 eV": 0.5}, "shares_at_the_fermi_level_percent": {"Sc 3d": 74, "C 2p": 2, "Zn 3d": 1, "the rest": 23}, "states_at_the_fermi_level_per_eV_per_atom_of_its_element": {"Sc 3d": 0.73, "Zn 3d": 0.016, "C 2p": 0.061}}, "ground_state": {"method": "r²SCAN", "program": "our DFT code", "energy_above_hull_meV_per_atom": 9, "magnetic_order": "ferromagnetic"}, "notes_on_the_results": {"notes": ["Part of Sc 3d lies far down, among the s bands, which pull its lower mark down to −5.4 eV, so that isn't given as a value.", "Within 1.5 eV of the Fermi level the density of states, per eV and atom and averaged over about 0.1 eV, is highest (1.26) at −0.35 eV. It stays above half of that from −0.78 to −0.03 eV. Within 1.5 eV of the Fermi level it is lowest (0.27) at +0.45 eV.", "The remaining notes are on the crystal's structure and ground state.", "The crystal lies 9 meV per atom above another structure of this formula, one from OQMD in space group Imma.", "DFT often gives a metal weak moments that the real one lacks, so this one's may not be real."]}, "run_times": {"this_property": ["Our DFT code, r²SCAN single point with density of states (5 atoms, 8×8×8 k-mesh, 15×15×15 k-mesh for the density of states, spin-polarised): 25 s on 4 vCPUs (AMD EPYC)."]}}